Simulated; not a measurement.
{"formula": "Ca6PbO8", "space_group": "Fm-3m", "property": "orbital make-up of the electronic states", "method": {"name": "r²SCAN, with Löwdin's projections of the states", "program": "our DFT code", "known_error": "In our tests on 61 crystals, our DFT code and VASP agreed within 0.05 eV on a centre and 1 point on a share nine times in ten, but another choice of orbitals often changes a share by 10 to 60% of itself, and typically moves a centre by 0.1 eV, or by 0.3 for an early metal's d and 0.7 for a metal's p."}, "notes": ["Our DFT code projects the states on free atoms' orbitals, made orthogonal by Löwdin's method, and our own script averages over energy, so counts and shares are approximate.", "A shell's centre is the mean energy of the middle 80% of its filled states, over all its element's atoms, and its marks are the means around their 10% and 90% points. Its count includes its share of the bonds, so a formally empty shell has one too.", "What a shell has below the lowest energy that is counted, as in the 2s bands of N, O and F, is left out, so its count can be short.", "Energies are from the valence-band top, and states are counted down to −12 eV, or −17 for Pb 6s. A shell may have gaps between its marks, so its centre is a mean and needn't be a level. Weight in a distant band can pull a mark far out, and the centre too.", "The shares of the highest filled and the lowest empty state are means over any states that are degenerate with them. Those within 0.3 eV can differ, since a flatter band nearby can outweigh that state.", "The rest of the states lies in shells that aren't named, such as most elements' outer s, or in no orbital, as between the atoms. Most metals' empty p shells aren't projected on, so their neighbours' counts and shares take in part of that weight.", "The empty d shell of Ca is projected on for the shares, and not for the counts.", "The d shell of Ca is wide enough to take in part of the neighbours' states, so its weight in the filled states can be too high.", "These states are calculated without spin–orbit coupling, which would split Pb 6p.", "The remaining notes are on the crystal's structure and ground state.", "The gap in r²SCAN is typically 20 to 30% too narrow, by our tests."], "values": {"filled_shells": {"Pb 6s": {"electrons_per_atom": 1.1, "centre_eV": -6.6, "lower_mark_eV": -12.9, "upper_mark_eV": -6.3}, "Pb 6p": {"electrons_per_atom": 1.0, "centre_eV": -2.74, "lower_mark_eV": -2.9, "upper_mark_eV": -2.5}, "O 2p": {"electrons_per_atom": 5.3, "centre_eV": -1.23, "lower_mark_eV": -2.6, "upper_mark_eV": -0.4}}, "shares_within_0.3_eV_of_the_valence_band_top_percent": {"O 2p": 93, "Ca 3d": 3, "the rest": 4}, "shares_within_0.3_eV_of_the_conduction_band_bottom_percent": {"Pb 6s": 29, "O 2p": 27, "Ca 3d": 14, "the rest": 30}, "shares_of_the_highest_filled_state_percent": {"O 2p": 95, "Ca 3d": 1, "the rest": 4}, "shares_of_the_lowest_empty_state_percent": {"Pb 6s": 28, "O 2p": 23, "Ca 3d": 15, "the rest": 34}}, "structure": {"cell": {"a": 9.59}, "sites": [["Ca", "24d", 0, 0.25, 0.25], ["Pb", "4a", 0, 0, 0], ["O", "8c", 0.25, 0.25, 0.25], ["O", "24e", 0.2293, 0, 0]], "relaxed_in": "r²SCAN", "starting_structure": "a calculated one from the Alexandria database"}, "ground_state": {"method": "r²SCAN", "program": "our DFT code", "energy_above_hull_meV_per_atom": 25, "magnetic_order": "none"}, "run_times": {"this_property": ["Our DFT code, r²SCAN single point with density of states, 2 runs (15 atoms, 5×5×5 k-mesh, 10×10×10 k-mesh for the density of states): 6 to 9 s each on 16 vCPUs (AMD EPYC).", "Of these, the runs added for the analysis of the shells (methods run: r²SCAN) used 96 vCPU-seconds.", "Of these, the runs added for the analysis of the band edges (methods run: r²SCAN) used 2.4 vCPU-minutes.", "A calculation may also rest on runs that weren't added for it."]}}